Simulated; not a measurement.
{"pair": "Ca–Rh", "atomic_numbers": [20, 45], "series": ["Short-range repulsion between Ca and another atom", "Short-range repulsion between Rh and another atom"], "about": "The energy of two neutral atoms as they're pushed together, over that of the separate atoms in the same method. It sets how an ion scatters and slows in plasma etching, sputtering and implantation. Each value is that of the lowest electronic state found with the nuclei at rest. A real collision can be too fast to stay in that state, and can eject electrons, and in a solid the neighbours change the last few eV.", "method": "All-electron calculations in PySCF, spin-unrestricted, with scalar relativity (spin-free X2C), Gaussian nuclei, density fitting and no spin–orbit coupling. The basis is Dyall's uncontracted all-electron triple-zeta one, to which we added even-tempered diffuse functions, and d and f functions in its gaps. It has no counterpoise correction. Of the functionals, r²SCAN is the main one, and only ωB97M-V has a term for dispersion.", "search": "At each distance r²SCAN searched the spins and the numbers of filled σ, π, δ and φ orbitals, in the like double-zeta basis, with real orbitals and the symmetry C2v. It moved one electron at a time, tried the neighbouring distances' configurations and orbitals, and tried opposite spins on the two atoms. The other methods ranked up to twelve of its configurations within 2 eV of its lowest, in that basis. Its own lowest few and each of theirs were then run in the triple-zeta basis, where each method gives its lowest. They all start from r²SCAN's orbitals, so they can miss a state that it puts higher or lacks, as where Hartree–Fock would part the two spins further, or slide into another of the same symmetry. No solution's stability was tested, so one may be a saddle point, and too high. For each free atom, up to eight within 2 eV were run in every method. A d-block atom was also run from every high-spin filling of its s and d orbitals, and of their hybrids. Under about 100 eV, Hartree–Fock then made a like search of its own for the pair, and gives the lower of its two results. MP2 and CCSD(T) weren't run on that search's states.", "correlated_methods": "CCSD(T) is unrestricted MP2 in the triple-zeta basis, plus the difference between CCSD(T) and MP2 in the double-zeta one, without its highest empty orbitals. For the pair it's the lowest over the configurations that are lowest in r²SCAN, ωB97M-V or MP2. A run with an amplitude over 0.6 has broken down, and isn't counted, for the pair or for an atom. CCSD(T) also needs the same Hartree–Fock determinant in both bases. So under 100 eV it isn't given where a jump in the difference between their MP2 correlation energies suggests otherwise, as at about 0.2% of points. MP2 and CCSD(T) correlate the outer 27 of the 65 electrons, and are given only at distances where a gap still lies between those and the rest. In MP2 tests of four heavy pairs that freeze shallow shells, that raised the repulsion by up to 4% at 20 to 110 eV, and by up to 16% at a few eV.", "formulas": "ZBL, Kr–C and Molière aren't calculations of this pair. They're the general screened Coulomb formulas that simulators of sputtering and implantation use, with the last two on Firsov's screening length, as in SDTrimSP's manual (Mutzke et al., report IPP 2019-02).", "numerical_checks": "A sample of 89 pairs was searched again, about twice as widely. Atoms with open d shells are the hardest to search, and there is one such atom in 39 of those pairs, and two in 14. Of the sample's 1845 distances, the second search was over 0.05 eV lower at 5 (at worst by 0.08 eV, for Mg–La at 2.2 Å, or 4% of its energy of 2.11 eV), and the first at 4 (at worst by 0.12 eV, for Br–Zr at 2 Å, or 7.1% of its energy of -1.67 eV). At 24 test geometries of 12 pairs, a much finer grid, exact integrals on the same density, and dropping fewer nearly dependent functions each moved r²SCAN's repulsion by at most 0.004 eV, and at most 0.7%.", "lab_check": "This sort of pair hasn't been checked against measurements, which we have only for pairs of noble gases. Pairs of noble gases missed our check against 26 curves of 14 pairs, which were fitted to the scattering of fast beams between 1954 and 1974, and mostly come from one review (Leonas, Sov. Phys. Usp. 15, 266 (1973)). At the middles of those curves, from 0.4 to 78 eV, r²SCAN's closest approach is off by a mean 5.4% (the mark was 5%, the signed mean is +3.7% and the worst 13%), CCSD(T)'s by 5.4% and the ZBL formula's by 9.7%. In its changes between pairs, of a mean 0.61 Å, r²SCAN is off by 21% (the mark was a third), with the right sign in 219 of the 222 over 0.1 Å.", "doubts": ["Some of these results are doubtful; see the notes after them."], "free_atoms_in_r²SCAN": {"Ca": {"spin": 0, "highest_filled_level_eV": -3.83}, "Rh": {"spin": 3, "highest_filled_level_eV": -4.94, "spin_in_other_methods": {"LDA": 1, "MP2": 1}}}, "energies_eV": [{"distance_Å": 0.25, "r²SCAN": 9396.5, "LDA": 9374.3, "PBE0": 9392.3, "ωB97M-V": 9397.6, "Hartree–Fock": 9409.5, "ZBL": 9470.3, "Kr–C": 9310.4, "Molière": 9309.2}, {"distance_Å": 0.3, "r²SCAN": 6266.8, "LDA": 6246.4, "PBE0": 6263.9, "ωB97M-V": 6268.5, "Hartree–Fock": 6283.1, "MP2": 6276.4, "CCSD(T)": 6277.9, "ZBL": 6145.7, "Kr–C": 6083.0, "Molière": 6295.9}, {"distance_Å": 0.35, "r²SCAN": 4244.6, "LDA": 4229.3, "PBE0": 4242.4, "ωB97M-V": 4245.7, "Hartree–Fock": 4255.5, "MP2": 4250.1, "CCSD(T)": 4251.3, "ZBL": 4162.5, "Kr–C": 4138.6, "Molière": 4456.2}, {"distance_Å": 0.4, "r²SCAN": 2954.3, "LDA": 2941.8, "PBE0": 2953.0, "ωB97M-V": 2955.6, "Hartree–Fock": 2964.0, "MP2": 2957.9, "CCSD(T)": 2959.5, "ZBL": 2915.1, "Kr–C": 2904.1, "Molière": 3256.9}, {"distance_Å": 0.45, "r²SCAN": 2127.0, "LDA": 2116.2, "PBE0": 2126.2, "ωB97M-V": 2128.2, "Hartree–Fock": 2136.2, "MP2": 2129.6, "CCSD(T)": 2131.3, "ZBL": 2097.2, "Kr–C": 2088.9, "Molière": 2436.1}, {"distance_Å": 0.5, "r²SCAN": 1569.7, "LDA": 1559.9, "PBE0": 1569.0, "ωB97M-V": 1570.9, "Hartree–Fock": 1577.5, "MP2": 1572.2, "CCSD(T)": 1573.5, "ZBL": 1542.3, "Kr–C": 1533.7, "Molière": 1853.6}, {"distance_Å": 0.6, "r²SCAN": 903.7, "LDA": 896.2, "PBE0": 903.4, "ωB97M-V": 905.0, "Hartree–Fock": 911.2, "MP2": 905.9, "CCSD(T)": 907.2, "ZBL": 878.4, "Kr–C": 868.9, "Molière": 1112.7}, {"distance_Å": 0.7, "r²SCAN": 528.3, "LDA": 522.2, "PBE0": 528.2, "ωB97M-V": 529.4, "Hartree–Fock": 535.5, "MP2": 529.5, "CCSD(T)": 530.9, "ZBL": 527.2, "Kr–C": 518.4, "Molière": 690.3}, {"distance_Å": 0.8, "r²SCAN": 304.2, "LDA": 299.4, "PBE0": 304.3, "ωB97M-V": 305.3, "Hartree–Fock": 310.8, "MP2": 304.7, "CCSD(T)": 306.3, "ZBL": 328.8, "Kr–C": 321.6, "Molière": 438.0}, {"distance_Å": 0.9, "r²SCAN": 179.0, "LDA": 175.2, "PBE0": 179.3, "ωB97M-V": 180.2, "Hartree–Fock": 185.6, "MP2": 178.9, "CCSD(T)": 180.9, "ZBL": 211.4, "Kr–C": 205.5, "Molière": 282.6}, {"distance_Å": 1.0, "r²SCAN": 107.9, "LDA": 104.8, "PBE0": 108.4, "ωB97M-V": 109.2, "Hartree–Fock": 114.4, "MP2": 107.8, "CCSD(T)": 109.8, "ZBL": 139.2, "Kr–C": 134.2, "Molière": 184.6}, {"distance_Å": 1.1, "r²SCAN": 65.74, "LDA": 62.95, "PBE0": 66.25, "ωB97M-V": 67.03, "Hartree–Fock": 72.16, "MP2": 65.56, "CCSD(T)": 67.55, "ZBL": 93.67, "Kr–C": 89.23, "Molière": 121.8}, {"distance_Å": 1.2, "r²SCAN": 39.58, "LDA": 37.03, "PBE0": 40.12, "ωB97M-V": 40.86, "Hartree–Fock": 45.95, "MP2": 39.26, "CCSD(T)": 41.28, "ZBL": 64.18, "Kr–C": 60.11, "Molière": 81.08}, {"distance_Å": 1.3, "r²SCAN": 22.96, "LDA": 20.58, "PBE0": 23.53, "ωB97M-V": 24.2, "Hartree–Fock": 29.24, "MP2": 22.49, "CCSD(T)": 24.53, "ZBL": 44.71, "Kr–C": 40.92, "Molière": 54.34}, {"distance_Å": 1.4, "r²SCAN": 12.41, "LDA": 10.18, "PBE0": 13.02, "ωB97M-V": 13.63, "Hartree–Fock": 18.61, "MP2": 11.83, "CCSD(T)": 13.88, "ZBL": 31.62, "Kr–C": 28.09, "Molière": 36.63}, {"distance_Å": 1.5, "r²SCAN": 5.863, "LDA": 3.752, "PBE0": 6.518, "ωB97M-V": 7.071, "Hartree–Fock": 12.0, "MP2": 5.197, "CCSD(T)": 7.243, "ZBL": 22.68, "Kr–C": 19.42, "Molière": 24.82}, {"distance_Å": 1.6, "r²SCAN": 1.93, "LDA": -0.071, "PBE0": 2.623, "ωB97M-V": 3.145, "Hartree–Fock": 7.99, "MP2": 1.331, "CCSD(T)": 3.244, "ZBL": 16.48, "Kr–C": 13.5, "Molière": 16.9}, {"distance_Å": 1.8, "r²SCAN": -1.523, "LDA": -3.35, "PBE0": -0.805, "ωB97M-V": -0.341, "Hartree–Fock": 4.082, "MP2": -1.602, "CCSD(T)": -0.265, "ZBL": 9.005, "Kr–C": 6.609, "Molière": 7.916}, {"distance_Å": 2.0, "r²SCAN": -2.278, "LDA": -3.966, "PBE0": -1.587, "ωB97M-V": -1.258, "Hartree–Fock": 2.18, "MP2": -1.502, "CCSD(T)": -1.031, "ZBL": 5.117, "Kr–C": 3.282, "Molière": 3.756}], "closest_approach": {"about": "The turning point of a head-on collision with that energy in the centre-of-mass frame, by interpolating each method's energies.", "values": [{"energy_eV": 1, "distance_Å": {"r²SCAN": 1.635, "LDA": 1.565, "PBE0": 1.665, "ωB97M-V": 1.691, "MP2": 1.613, "CCSD(T)": 1.693, "ZBL": 2.642, "Kr–C": 2.346, "Molière": 2.361}, "formulas'_errors_in_%_of_r²SCAN's_distance": {"ZBL": 61.6, "Kr–C": 43.5, "Molière": 44.4}, "of_the_methods_but_Hartree–Fock": {"spread_in_%_of_r²SCAN's_distance": 7.8, "against_ZBL": "all stop the atoms closer together"}}, {"energy_eV": 3, "distance_Å": {"r²SCAN": 1.566, "LDA": 1.516, "PBE0": 1.587, "ωB97M-V": 1.605, "Hartree–Fock": 1.897, "MP2": 1.549, "CCSD(T)": 1.608, "ZBL": 2.2, "Kr–C": 2.026, "Molière": 2.061}, "formulas'_errors_in_%_of_r²SCAN's_distance": {"ZBL": 40.5, "Kr–C": 29.3, "Molière": 31.6}, "of_the_methods_but_Hartree–Fock": {"spread_in_%_of_r²SCAN's_distance": 5.9, "against_ZBL": "all stop the atoms closer together"}}, {"energy_eV": 10, "distance_Å": {"r²SCAN": 1.431, "LDA": 1.402, "PBE0": 1.44, "ωB97M-V": 1.449, "Hartree–Fock": 1.543, "MP2": 1.423, "CCSD(T)": 1.452, "ZBL": 1.764, "Kr–C": 1.683, "Molière": 1.738}, "formulas'_errors_in_%_of_r²SCAN's_distance": {"ZBL": 23.3, "Kr–C": 17.6, "Molière": 21.4}, "of_the_methods_but_Hartree–Fock": {"spread_in_%_of_r²SCAN's_distance": 3.5, "against_ZBL": "all stop the atoms closer together"}}, {"energy_eV": 30, "distance_Å": {"r²SCAN": 1.252, "LDA": 1.237, "PBE0": 1.255, "ωB97M-V": 1.26, "Hartree–Fock": 1.294, "MP2": 1.25, "CCSD(T)": 1.262, "ZBL": 1.416, "Kr–C": 1.382, "Molière": 1.451}, "formulas'_errors_in_%_of_r²SCAN's_distance": {"ZBL": 13.1, "Kr–C": 10.4, "Molière": 15.9}, "of_the_methods_but_Hartree–Fock": {"spread_in_%_of_r²SCAN's_distance": 2.0, "against_ZBL": "all stop the atoms closer together"}}, {"energy_eV": 100, "distance_Å": {"r²SCAN": 1.015, "LDA": 1.009, "PBE0": 1.016, "ωB97M-V": 1.018, "Hartree–Fock": 1.029, "MP2": 1.015, "CCSD(T)": 1.019, "ZBL": 1.083, "Kr–C": 1.072, "Molière": 1.148}, "formulas'_errors_in_%_of_r²SCAN's_distance": {"ZBL": 6.7, "Kr–C": 5.6, "Molière": 13.1}, "of_the_methods_but_Hartree–Fock": {"spread_in_%_of_r²SCAN's_distance": 1.0, "against_ZBL": "all stop the atoms closer together"}}, {"energy_eV": 300, "distance_Å": {"r²SCAN": 0.803, "LDA": 0.8, "PBE0": 0.803, "ωB97M-V": 0.803, "Hartree–Fock": 0.807, "MP2": 0.803, "CCSD(T)": 0.804, "ZBL": 0.82, "Kr–C": 0.815, "Molière": 0.886}, "formulas'_errors_in_%_of_r²SCAN's_distance": {"ZBL": 2.2, "Kr–C": 1.6, "Molière": 10.4}, "of_the_methods_but_Hartree–Fock": {"spread_in_%_of_r²SCAN's_distance": 0.5, "against_ZBL": "all stop the atoms closer together"}}, {"energy_eV": 1000, "distance_Å": {"r²SCAN": 0.581, "LDA": 0.58, "PBE0": 0.581, "ωB97M-V": 0.581, "Hartree–Fock": 0.583, "MP2": 0.582, "CCSD(T)": 0.582, "ZBL": 0.576, "Kr–C": 0.574, "Molière": 0.622}, "formulas'_errors_in_%_of_r²SCAN's_distance": {"ZBL": -0.9, "Kr–C": -1.2, "Molière": 7.0}, "of_the_methods_but_Hartree–Fock": {"spread_in_%_of_r²SCAN's_distance": 0.4, "against_ZBL": "all stop the atoms farther apart"}}, {"energy_eV": 3000, "distance_Å": {"r²SCAN": 0.3978, "LDA": 0.3972, "PBE0": 0.3977, "ωB97M-V": 0.3978, "Hartree–Fock": 0.3982, "MP2": 0.398, "CCSD(T)": 0.398, "ZBL": 0.3958, "Kr–C": 0.3953, "Molière": 0.4138}, "formulas'_errors_in_%_of_r²SCAN's_distance": {"ZBL": -0.5, "Kr–C": -0.6, "Molière": 4.0}, "of_the_methods_but_Hartree–Fock": {"spread_in_%_of_r²SCAN's_distance": 0.2, "against_ZBL": "all stop the atoms farther apart"}}]}, "momentum_transfer_cross_section": {"about": "The classical scattering integral of 1 − cos θ over the impact area, at that energy in the centre-of-mass frame, by our own quadrature. A calculated curve counts only where it's positive, so the pair's attraction is left out. The nuclear stopping is the energy that the moving atom loses to one at rest, integrated over the impact area, and so is that area times half its loss in a head-on collision. It's for the elements' mean masses, and leaves out electronic stopping.", "values": [{"energy_eV": 100, "area_Å²": {"r²SCAN": 3.74, "LDA": 3.69, "PBE0": 3.75, "ωB97M-V": 3.76, "MP2": 3.74, "CCSD(T)": 3.77, "ZBL": 4.34, "Kr–C": 4.23, "Molière": 4.79}, "formulas'_errors_in_%_of_r²SCAN's_area": {"ZBL": 16.0, "Kr–C": 13.1, "Molière": 28.0}, "nuclear_stopping": {"Ca on Rh": {"energy_in_the_laboratory_eV": 139, "eV_Å²": {"r²SCAN": 210.0, "ZBL": 243.0}}, "Rh on Ca": {"energy_in_the_laboratory_eV": 357, "eV_Å²": {"r²SCAN": 538.0, "ZBL": 625.0}}}}, {"energy_eV": 300, "area_Å²": {"r²SCAN": 2.39, "LDA": 2.37, "PBE0": 2.39, "ωB97M-V": 2.39, "MP2": 2.39, "CCSD(T)": 2.4, "ZBL": 2.56, "Kr–C": 2.53, "Molière": 2.96}, "formulas'_errors_in_%_of_r²SCAN's_area": {"ZBL": 7.2, "Kr–C": 5.8, "Molière": 23.9}, "nuclear_stopping": {"Ca on Rh": {"energy_in_the_laboratory_eV": 417, "eV_Å²": {"r²SCAN": 402.0, "ZBL": 431.0}}, "Rh on Ca": {"energy_in_the_laboratory_eV": 1070, "eV_Å²": {"r²SCAN": 1030.0, "ZBL": 1110.0}}}}, {"energy_eV": 1000, "area_Å²": {"r²SCAN": 1.33, "LDA": 1.32, "PBE0": 1.33, "ωB97M-V": 1.33, "MP2": 1.33, "CCSD(T)": 1.33, "ZBL": 1.32, "Kr–C": 1.31, "Molière": 1.55}, "formulas'_errors_in_%_of_r²SCAN's_area": {"ZBL": -1.0, "Kr–C": -1.7, "Molière": 16.5}, "nuclear_stopping": {"Ca on Rh": {"energy_in_the_laboratory_eV": 1389, "eV_Å²": {"r²SCAN": 746.0, "ZBL": 739.0}}, "Rh on Ca": {"energy_in_the_laboratory_eV": 3568, "eV_Å²": {"r²SCAN": 1920.0, "ZBL": 1900.0}}}}, {"energy_eV": 3000, "area_Å²": {"r²SCAN": 0.664, "LDA": 0.662, "PBE0": 0.664, "ωB97M-V": 0.664, "MP2": 0.665, "CCSD(T)": 0.665, "ZBL": 0.652, "Kr–C": 0.65, "Molière": 0.741}, "formulas'_errors_in_%_of_r²SCAN's_area": {"ZBL": -1.8, "Kr–C": -2.0, "Molière": 11.7}, "nuclear_stopping": {"Ca on Rh": {"energy_in_the_laboratory_eV": 4168, "eV_Å²": {"r²SCAN": 1120.0, "ZBL": 1100.0}}, "Rh on Ca": {"energy_in_the_laboratory_eV": 10703, "eV_Å²": {"r²SCAN": 2870.0, "ZBL": 2820.0}}}}]}, "electronic_states": {"about": "In r²SCAN. The screening is the energy as a share of the bare nuclei's repulsion. The spin is the excess of electrons with one spin over those with the other, or 2S. Where S² is well over S(S + 1), the determinant mixes several spin states, and its spin needn't be the true ground state's. Other methods' spins are given where their lowest configuration's differs. A dipole is positive if the second atom's end is. The next configuration's energy is over the lowest's, and is given only where one that was run lies within 1 eV. It has to differ in its numbers of σ, π, δ or φ electrons, or of doubly filled orbitals.", "values": [{"distance_Å": 0.25, "screening": 0.181, "electrons": "26 σ, 27 π, 12 δ", "spin": 1, "S²": 0.77, "highest_filled_level_eV": -6.82, "dipole_D": 1.01, "next_configuration_eV": 0.54, "starts_tried": 6}, {"distance_Å": 0.3, "screening": 0.145, "electrons": "25 σ, 28 π, 12 δ", "spin": 1, "S²": 0.75, "highest_filled_level_eV": -6.52, "dipole_D": 0.66, "next_configuration_eV": 0.17, "starts_tried": 10}, {"distance_Å": 0.35, "screening": 0.115, "electrons": "27 σ, 28 π, 10 δ", "spin": 3, "S²": 3.76, "highest_filled_level_eV": -6.44, "dipole_D": -1.07, "next_configuration_eV": 0.37, "starts_tried": 23}, {"distance_Å": 0.4, "screening": 0.0912, "electrons": "27 σ, 28 π, 10 δ", "spin": 3, "S²": 3.76, "highest_filled_level_eV": -4.93, "dipole_D": -2.15, "spin_in_other_methods": {"Hartree–Fock": 1}, "next_configuration_eV": 0.71, "starts_tried": 19}, {"distance_Å": 0.45, "screening": 0.0739, "electrons": "28 σ, 28 π, 9 δ", "spin": 1, "S²": 0.75, "highest_filled_level_eV": -2.97, "dipole_D": -4.38, "starts_tried": 16}, {"distance_Å": 0.5, "screening": 0.0606, "electrons": "28 σ, 28 π, 9 δ", "spin": 1, "S²": 0.75, "highest_filled_level_eV": -1.73, "dipole_D": -1.14, "next_configuration_eV": 0.2, "starts_tried": 9}, {"distance_Å": 0.6, "screening": 0.0418, "electrons": "28 σ, 29 π, 8 δ", "spin": 1, "S²": 0.76, "highest_filled_level_eV": -2.13, "dipole_D": -2.49, "next_configuration_eV": 0.79, "starts_tried": 8}, {"distance_Å": 0.7, "screening": 0.0285, "electrons": "29 σ, 28 π, 8 δ", "spin": 1, "S²": 0.75, "highest_filled_level_eV": -3.17, "dipole_D": -1.52, "starts_tried": 6}, {"distance_Å": 0.8, "screening": 0.0188, "electrons": "29 σ, 28 π, 8 δ", "spin": 1, "S²": 0.75, "highest_filled_level_eV": -3.38, "dipole_D": -0.76, "starts_tried": 6}, {"distance_Å": 0.9, "screening": 0.0124, "electrons": "29 σ, 28 π, 8 δ", "spin": 1, "S²": 0.75, "highest_filled_level_eV": -3.31, "dipole_D": -0.82, "starts_tried": 6}, {"distance_Å": 1.0, "screening": 0.00833, "electrons": "29 σ, 28 π, 8 δ", "spin": 1, "S²": 0.75, "highest_filled_level_eV": -3.27, "dipole_D": -1.52, "starts_tried": 6}, {"distance_Å": 1.1, "screening": 0.00558, "electrons": "29 σ, 28 π, 8 δ", "spin": 1, "S²": 0.75, "highest_filled_level_eV": -3.18, "dipole_D": -2.44, "starts_tried": 6}, {"distance_Å": 1.2, "screening": 0.00366, "electrons": "29 σ, 28 π, 8 δ", "spin": 1, "S²": 0.75, "highest_filled_level_eV": -3.06, "dipole_D": -3.38, "starts_tried": 6}, {"distance_Å": 1.3, "screening": 0.0023, "electrons": "29 σ, 28 π, 8 δ", "spin": 1, "S²": 0.75, "highest_filled_level_eV": -2.97, "dipole_D": -4.16, "starts_tried": 6}, {"distance_Å": 1.4, "screening": 0.00134, "electrons": "29 σ, 28 π, 8 δ", "spin": 1, "S²": 0.75, "highest_filled_level_eV": -2.94, "dipole_D": -4.65, "starts_tried": 6}, {"distance_Å": 1.5, "screening": 0.000679, "electrons": "29 σ, 28 π, 8 δ", "spin": 1, "S²": 0.75, "highest_filled_level_eV": -2.99, "dipole_D": -4.81, "starts_tried": 8}, {"distance_Å": 1.6, "screening": 0.000238, "electrons": "29 σ, 28 π, 8 δ", "spin": 1, "S²": 0.75, "highest_filled_level_eV": -3.09, "dipole_D": -4.64, "starts_tried": 11}, {"distance_Å": 1.8, "screening": -0.000212, "electrons": "29 σ, 28 π, 8 δ", "spin": 1, "S²": 0.75, "highest_filled_level_eV": -3.34, "dipole_D": -4.0, "starts_tried": 14}, {"distance_Å": 2.0, "screening": -0.000352, "electrons": "29 σ, 28 π, 8 δ", "spin": 1, "S²": 0.76, "highest_filled_level_eV": -3.4, "dipole_D": -3.57, "next_configuration_eV": 0.33, "starts_tried": 17}]}, "convergence_with_the_basis": [{"distance_Å": 0.4, "r²SCAN_eV": {"double_zeta": 2982.5, "triple_zeta": 2954.3, "quadruple_zeta": 2951.0}, "triple_over_quadruple_in_%": 0.1}, {"distance_Å": 0.8, "r²SCAN_eV": {"double_zeta": 312.0, "triple_zeta": 304.2, "quadruple_zeta": 303.4}, "triple_over_quadruple_in_%": 0.2}, {"distance_Å": 1.3, "r²SCAN_eV": {"double_zeta": 24.4, "triple_zeta": 22.96, "quadruple_zeta": 22.81}, "triple_over_quadruple_in_%": 0.6}, {"distance_Å": 1.6, "r²SCAN_eV": {"double_zeta": 2.464, "triple_zeta": 1.93, "quadruple_zeta": 1.885}, "triple_over_quadruple_in_%": 2.3}], "against_VASP": {"about": "How close VASP's PAW files can come. These are other runs than those above: r²SCAN without spin and with Fermi smearing of 0.3 eV, for the pair and its atoms, so that both codes treat spin and occupations alike. The values are free energies. VASP had its PBE-made files, a cubic box of 11 Å and the stated cutoff. Its error is against PySCF with all electrons, and includes those of its frozen cores, its overlapping spheres, its cutoff and its box, and that of PySCF's basis. The box's reached 3.5% in tests with Cs, at 3 eV. VASP's error is given as a percentage only where the all-electron repulsion is over 3 eV. A null is a run that didn't converge or finish, as VASP's may not where its spheres overlap far.", "values": [{"distance_Å": 0.9, "all_electrons_eV": 178.7, "VASP_eV": {"Ca_pv and Rh at 400 eV": 64.24, "Ca_sv and Rh_pv at 400 eV": 199.0, "Ca_sv_GW and Rh_sv_GW at 900 eV": 225.8}, "error_in_%": {"Ca_pv and Rh at 400 eV": -64.1, "Ca_sv and Rh_pv at 400 eV": 11.3, "Ca_sv_GW and Rh_sv_GW at 900 eV": 26.4}}, {"distance_Å": 1.0, "all_electrons_eV": 107.7, "VASP_eV": {"Ca_pv and Rh at 400 eV": 32.9, "Ca_sv and Rh_pv at 400 eV": 129.6, "Ca_sv_GW and Rh_sv_GW at 900 eV": 136.4}, "error_in_%": {"Ca_pv and Rh at 400 eV": -69.4, "Ca_sv and Rh_pv at 400 eV": 20.3, "Ca_sv_GW and Rh_sv_GW at 900 eV": 26.7}}, {"distance_Å": 1.1, "all_electrons_eV": 65.53, "VASP_eV": {"Ca_pv and Rh at 400 eV": 16.57, "Ca_sv and Rh_pv at 400 eV": 86.56, "Ca_sv_GW and Rh_sv_GW at 900 eV": 80.07}, "error_in_%": {"Ca_pv and Rh at 400 eV": -74.7, "Ca_sv and Rh_pv at 400 eV": 32.1, "Ca_sv_GW and Rh_sv_GW at 900 eV": 22.2}}, {"distance_Å": 1.2, "all_electrons_eV": 39.38, "VASP_eV": {"Ca_pv and Rh at 400 eV": 8.204, "Ca_sv and Rh_pv at 400 eV": 54.52, "Ca_sv_GW and Rh_sv_GW at 900 eV": 45.78}, "error_in_%": {"Ca_pv and Rh at 400 eV": -79.2, "Ca_sv and Rh_pv at 400 eV": 38.4, "Ca_sv_GW and Rh_sv_GW at 900 eV": 16.2}}, {"distance_Å": 1.3, "all_electrons_eV": 22.76, "VASP_eV": {"Ca_pv and Rh at 400 eV": 3.887, "Ca_sv and Rh_pv at 400 eV": 31.69, "Ca_sv_GW and Rh_sv_GW at 900 eV": 25.34}, "error_in_%": {"Ca_pv and Rh at 400 eV": -82.9, "Ca_sv and Rh_pv at 400 eV": 39.2, "Ca_sv_GW and Rh_sv_GW at 900 eV": 11.4}}, {"distance_Å": 1.4, "all_electrons_eV": 12.2, "VASP_eV": {"Ca_pv and Rh at 400 eV": 1.545, "Ca_sv and Rh_pv at 400 eV": 17.0, "Ca_sv_GW and Rh_sv_GW at 900 eV": 13.14}, "error_in_%": {"Ca_pv and Rh at 400 eV": -87.3, "Ca_sv and Rh_pv at 400 eV": 39.3, "Ca_sv_GW and Rh_sv_GW at 900 eV": 7.7}}, {"distance_Å": 1.5, "all_electrons_eV": 5.62, "VASP_eV": {"Ca_pv and Rh at 400 eV": 0.134, "Ca_sv and Rh_pv at 400 eV": 8.139, "Ca_sv_GW and Rh_sv_GW at 900 eV": 5.894}, "error_in_%": {"Ca_pv and Rh at 400 eV": -97.6, "Ca_sv and Rh_pv at 400 eV": 44.8, "Ca_sv_GW and Rh_sv_GW at 900 eV": 4.9}}, {"distance_Å": 1.6, "all_electrons_eV": 1.655, "VASP_eV": {"Ca_pv and Rh at 400 eV": -0.842, "Ca_sv and Rh_pv at 400 eV": 3.022, "Ca_sv_GW and Rh_sv_GW at 900 eV": 1.697}}, {"distance_Å": 1.8, "all_electrons_eV": -1.875, "VASP_eV": {"Ca_pv and Rh at 400 eV": -2.076, "Ca_sv and Rh_pv at 400 eV": -1.382, "Ca_sv_GW and Rh_sv_GW at 900 eV": -1.899}}, {"distance_Å": 2.0, "all_electrons_eV": -2.807, "VASP_eV": {"Ca_pv and Rh at 400 eV": -2.63, "Ca_sv and Rh_pv at 400 eV": -2.619, "Ca_sv_GW and Rh_sv_GW at 900 eV": -2.831}}, {"distance_Å": 2.2, "all_electrons_eV": -2.974, "VASP_eV": {"Ca_pv and Rh at 400 eV": -2.82, "Ca_sv and Rh_pv at 400 eV": -2.909, "Ca_sv_GW and Rh_sv_GW at 900 eV": -2.996}}]}, "notes_on_the_results": {"doubts": ["At 1.8, 2 Å a coupled-cluster amplitude is over 0.25, so one determinant describes the pair poorly, and MP2 and CCSD(T) are less sure there.", "At 1.4, 1.5, 1.6 Å MP2 is over 1.5 eV and over 10% from CCSD(T), so its second order isn't enough there."]}, "run_times": ["a free atom's levels in PySCF, in r²SCAN and then Hartree–Fock, to choose its frozen core, 2 runs (1 atoms): 3 to 23 s each on 16 vCPUs (AMD EPYC).", "all-electron runs of a free atom in PySCF: a search of its configurations in r²SCAN, and then LDA, PBE0, ωB97M-V, Hartree–Fock, MP2 and CCSD(T), 2 runs (1 atoms): 25 to 159 s each on 16 vCPUs (AMD EPYC, Intel Xeon).", "all-electron runs of the pair at each distance in PySCF: a search of its configurations in r²SCAN, and then LDA, PBE0, ωB97M-V, Hartree–Fock, MP2 and CCSD(T) (2 atoms): 6,457 s on 32 vCPUs (Intel Xeon).", "a search of the pair's configurations, in all-electron Hartree–Fock in PySCF (2 atoms): 907 s on 16 vCPUs (AMD EPYC).", "all-electron runs of a free atom in PySCF, from each high-spin filling of its s and d orbitals: r²SCAN, LDA, PBE0, ωB97M-V, Hartree–Fock, MP2 and CCSD(T) (1 atoms): 159 s on 16 vCPUs (AMD EPYC).", "all-electron r²SCAN single points without spin in PySCF, of the pair and its atoms (2 atoms): 101 s on 16 vCPUs (AMD EPYC)."]}